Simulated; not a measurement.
{"formula": "SrAg2Sn2", "space_group": "I4/mmm", "property": "Raman spectrum", "method": {"name": "harmonic modes at Γ, from force constants by perturbation theory in r²SCAN", "program": "The DFT code, with our own scripts for the modes and their symmetries", "known_error": "In our tests on 8 metals, half of 23 measured Raman lines were met within 2.1%, but three were 13 to 15% off."}, "notes": ["The lines' areas aren't calculated.", "The k-points can move a metal's low modes far: in our tests a denser mesh raised one by half in one metal, and made a large imaginary one real in another.", "Wavevectors q are in the reciprocal axes of the conventional cell.", "The values leave out spin–orbit coupling."], "caution": "Some of these results are doubtful; see the notes after them.", "values": {"lines_allowed_by_symmetry": 4, "strongest_line_cm-1": null, "strongest_line_percent_of_area": null, "strongest_line_efficiency_1e-9_per_cm_per_sr": null, "total_efficiency_1e-9_per_cm_per_sr": null, "lines": [{"frequency_cm-1": 14, "symmetry": "Eg", "kinetic_energy_and_motion": "Ag 57%, Sn 43%"}, {"frequency_cm-1": 85, "symmetry": "B1g", "kinetic_energy_and_motion": "Ag 100%"}, {"frequency_cm-1": 149, "symmetry": "Eg", "kinetic_energy_and_motion": "Sn 57%, Ag 43%"}, {"frequency_cm-1": 169, "symmetry": "A1g", "kinetic_energy_and_motion": "Sn 100%"}], "optical_modes_by_where_symmetry_allows_them": {"Raman": "A1g + B1g + 2Eg", "infrared": "2A2u + 2Eu"}}, "structure": {"cell": {"a": 4.697, "c": 11.631}, "sites": [["Sr", "2a", 0, 0, 0], ["Ag", "4d", 0, 0.5, 0.25], ["Sn", "4e", 0, 0, 0.3787]], "relaxed_in": "r²SCAN", "starting_structure": "a measured one from the Crystallography Open Database"}, "ground_state": {"method": "r²SCAN", "program": "dft", "energy_above_hull_meV_per_atom": 0, "magnetic_order": "none"}, "notes_on_the_results": {"notes": ["In r²SCAN the crystal has no gap, so any laser would be in resonance.", "The lowest frequency is too near zero to tell whether the crystal would distort, since for such a vibration a real one under 20 cm⁻¹ can't be told from an imaginary one.", "Its harmonic spectrum, by frozen waves, leaves it unsettled whether any mode is imaginary. The lowest came out at 10i cm⁻¹ at q = (1/8, 1/8, 0)."]}, "run_times": {"this_property": ["r²SCAN DFPT Γ-point phonons with their ground state (5 atoms, 864 k-points): 2.2 min on 16 vCPUs (AMD EPYC)."]}}